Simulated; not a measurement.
{"film": "amorphous Sn–Zn oxide (Sn:Zn = 1:1)", "defect": "a proton", "series": "Protons in whole cells of amorphous oxides, from film to film", "method": "Plane-wave PAW DFT in our DFT code, at the one k-point (¼, ¼, ¼) and at the film's own fixed lattice. r²SCAN found the structures, with the middle of a smooth cutoff at 330 eV in the searches and then at 540 eV. HSE06, DD-PBE0 and HISS are single points at those structures, at 510 eV. DD-PBE0 has 1/ε∞ = 0.263 of exact exchange, by the film's calculated ε∞, and HISS is a double range-separated hybrid. An even number of electrons was relaxed without spin, and then tested for a lower magnetic state in r²SCAN, but not in the hybrids. \"HSE06, relaxed\" has each structure converged again in HSE06. The search alone was at the k-point (½, ½, ½). A site is named by the metals about its O in the perfect film. The proton was relaxed from three starts on every O, and from more on the lower ones, with no anneal of the film. The hydride was relaxed in holes throughout the cell, and again about the lowest. A minimum or a hop wasn't kept if its atoms that move over 0.5 Å are 20 or more, and form a chain across the cell, and so join their own images. A glass can relax for good when it's disturbed. So at low or limiting minima the defect was undone and the film relaxed, and any gain of over 0.05 eV was added back there, and at each minimum that is nearer to that film than to the first. That test can miss a gain, so a low site may still owe some of its depth to one. It can also find a gain that a form hadn't taken, which puts that form too high. At −1, H was also searched throughout the cell as a hydroxyl beside two electrons that metals trap, mostly by drawing two metals together as the O between them made way, or by making room for a lone pair on any Sn, Sb or Ge. That search was at (¼, ¼, ¼), and passed over any form whose undoing left the glass itself lower. Each such form has its own correction for images. It had no hops, so how fast it arises is unknown. The table's energies are r²SCAN single points at 540 eV on the search's structures. An O's lowest minimum may also be one that the search for hops came upon, and the low sites were searched hardest. The cell's lowest were relaxed again at 540 eV. A formation energy has the Fermi level at the same method's conduction edge, with the atoms at rest, counts O from ½O₂ and H from ½H₂, and has Kumagai and Oba's correction for a charge's images, as the mean over the cell's converged structures at that charge. The level is the Fermi level at which the lowest forms that were found at the two charges tie, wherever they lie in the cell. It's counted from that edge, so one in the gap is negative. Lengths, charges and harmonic wavenumbers are r²SCAN's. A metal counts as bonded to O and to H within 2.6 and 2.35 Å for Sn and 2.5 and 2.25 Å for Zn. A bond to O is broken or made if it passes that by 0.15 Å on both sides.", "film's_making": "The film is modelled by 6 cubic and periodic cells of 155 atoms, with no surface and no hydrogen of their own. They're fully oxidised (Sn at +4, Zn at +2), so no cation dopes them, and they have no carriers. A learned potential cooled each from a melt, at 30 K/ps from 1,900 to 700 K, at no pressure. Its cations began mixed at random, and cells so small can't show whether they would separate. r²SCAN relaxed the cells to zero pressure, though a cube keeps a shear stress, mostly of 1 to 2 GPa, and aged them: it put a vacancy (neutral, and +2) or a proton at each O, or a hydride beside each metal atom, relaxed, undid that and relaxed again, and kept forms that were over 0.04 eV lower with no O–O or metal–metal bond. A wider search can still find lower ones. A sputtered or ALD film isn't made so, and its structure may differ.", "known_errors": "The following tests are of the same methods in amorphous In–Ga–Zn oxides, and not in this film. In six cells of different compositions, r²SCAN's search for the proton went on with more starts at every O and about 70% more hops, which lowered the lowest site in one, by 0.06 eV. An anneal by a learned potential, of 32 ps at up to 900 K, then led to a deeper site in two, by 0.12 and 0.18 eV (9 and 15% of the long-range barrier), or in all six, by up to 0.5, if changes that span the cell count. None of those cells was of lowered density. Some of a site's depth in a hybrid may be a gain of the film's that r²SCAN lacks. The remaining tests were of defects at single sites in such films. Forms in five compositions were relaxed again in cells eight times as large, in r²SCAN at the lower cutoff and with no new search. Some bare vacancies then gave their electrons to the band, and fell by 0.4 to 1.5 eV (30% of r²SCAN's gap or more), so the small cell can hold forms that a film wouldn't. They were all three neutral ones whose filled level lay within 0.3 eV of the conduction edge, three of 13 from there to 0.7, and seven of nine at +1 within 0.6, but none of 13 deeper forms. With electrons kept at the defect, 39 levels moved by 0.05 eV (root mean square; 4% of that gap), and 81 formation energies by 0.06, but 20 others, in which more than five atoms move over 0.5 Å, by 0.18 (15%). At the same structures, 16 r²SCAN levels differed in VASP by 0.04 eV, and 40 formation energies by 0.07 (root mean squares; 3 and 5% of the gap). From each method's conduction edge, 29 levels lay on average 0.57 eV higher in r²SCAN than in the RPA with G₀W₀'s edge, and 0.40 higher in HSE06 (19 and 14% of G₀W₀'s gap). DD-PBE0's and HISS's differed from the RPA's by 2 and 5% of it (root mean squares), though their gaps are 17% wider. Those tests were made before the hydroxyl was searched at −1. With about twice the starts its energy stayed within 0.05 eV at 17 of 24 sites, fell at six, by up to 0.3 eV (about 25% of r²SCAN's gap), and rose at one, by 0.4. A site then also starts from the whole cell's other minima, which lowered about one in eight, by a median of 0.3 eV and up to 1.2. Others may be missed by as much. In cells eight times as large, 20 forms with two electrons trapped beside one H were relaxed again too. Five of the nine whose filled level lay over r²SCAN's conduction edge or within 0.3 eV of it gave them to the band, but none of 11 deeper ones. With their electrons kept, their levels moved by 0.05 eV (root mean square; 3% of r²SCAN's gap). With the hydroxyl, 13 r²SCAN levels differed in VASP by 0.02 eV (2% of the gap), and 11 lay on average 0.57 eV over the RPA's, HSE06's 0.36 over, DD-PBE0's 0.04 under and HISS's 0.06 over (19, 12, 1 and 2% of G₀W₀'s gap). The correction for images puts its whole charge at the H, which by a model of two point charges lowers its level by about 0.02 eV.", "lab_check": "Nothing that this method gives for defects in this film has been checked against measurements. Against six measured amorphous oxides with Sn or Mg, HSE06's gaps were on average 31% too narrow, and HISS's and DD-PBE0's 12 and 15% off (root mean squares). What follows is of the same method in oxides of In, Ga and Zn alone. We found no measured thermodynamic level or formation energy of this defect in an amorphous film, so those and their trends with composition are unchecked. r²SCAN and HSE06 make H a shallow donor in crystalline ZnO, In₂O₃ and β-Ga₂O₃, as H or muonium is observed to be, while DD-PBE0 and HISS put its (+1/−1) level 0.3 eV under β-Ga₂O₃'s conduction edge. In dense amorphous InGaZnO₄ each method makes the lowest H⁺ stabler than the lowest H⁻ up to the conduction edge, in all eight cells, and in HSE06 no neutral atom was stable at any of 58 sites, as measured carriers and muons imply. A hydroxyl beside two trapped electrons, which was searched after that check, is stabler than the cell's lowest H⁺ at the edge in one of them in DD-PBE0 and HISS, and in none in r²SCAN or HSE06. With no bar set, H⁻'s filled level there (at the 50 or so sites where it stood out from the valence band) was on average 27% shallower in HSE06 than a measured state that grows with H but may be OH's, and 3 to 6% deeper in HISS and DD-PBE0. Five of hydrogen's harmonic wavenumbers in crystalline ZnO and In₂O₃ were 5.3% from measured ones in r²SCAN (root mean square, with the stretches' anharmonicity taken out), which just misses our bar of 5%. HSE06's gap of amorphous InGaZnO₄ is 21% under measured ones, and DD-PBE0's and HISS's are 8 to 9% over.", "cell": {"name": "cell 1", "atoms": "Sn31 Zn31 O93", "side_Å": 12.5, "film's_density_g/cm³": 6.2, "defects_per_cm³": "5e+20"}, "table_in_r²SCAN": {"columns": "the O and its metals; and at its lowest minimum, H's distances to that O and to the next in Å, the furthest move of an atom of the film in Å, and the energy. Energies are in eV, over the table's lowest.", "rows": ["62 Sn2Zn 0.980 1.90 0.9 1.01", "63 Sn2Zn 0.989 1.92 0.2 1.16", "64 Sn2Zn 0.973 2.05 0.4 1.00", "65 Sn2Zn 0.977 2.42 0.3 1.02", "66 Sn2Zn 0.981 2.29 0.3 1.23", "67 Sn3 0.978 2.30 0.3 1.41", "68 Sn2Zn 0.975 2.36 0.6 1.02", "69 Sn3Zn 1.040 1.42 0.4 1.38", "70 SnZn2 0.973 2.38 0.5 0.78", "71 SnZn2 0.972 2.33 0.4 0.80", "72 SnZn3 0.999 1.64 0.9 0.24", "73 Sn3Zn 0.986 2.01 0.6 1.40", "74 Sn3 0.982 2.09 0.3 1.11", "75 Sn3 0.976 2.09 1.2 0.50", "76 SnZn3 1.006 1.70 0.9 0.95", "77 SnZn3 1.092 1.35 0.4 0.86", "78 Sn2Zn2 0.973 2.15 1.2 1.35", "79 Sn3Zn 0.992 1.75 1.0 0.90", "80 SnZn2 1.030 1.51 0.6 0.26", "81 Sn2Zn2 0.978 1.82 0.6 0.89", "82 Sn2Zn 1.001 1.89 0.5 0.80", "83 Sn2Zn 1.009 1.74 0.7 1.34", "84 Sn2Zn 0.997 1.88 0.3 1.34", "85 Sn2Zn2 1.000 1.72 1.1 1.62", "86 Sn3 0.985 2.18 0.4 1.66", "88 Sn2Zn2 0.968 2.63 2.1 1.01", "89 Sn3Zn 0.995 1.81 1.5 1.16", "90 Sn2Zn 1.028 1.59 1.5 0.88", "91 Sn3Zn 1.000 1.88 0.8 1.50", "92 SnZn3 0.998 1.73 0.9 0.83", "93 SnZn2 0.989 1.74 0.5 0.05", "94 Sn2Zn2 1.028 1.52 2.1 0.70", "95 Sn2Zn2 1.005 1.63 0.5 1.53", "96 SnZn3 0.994 1.79 1.7 0.59", "97 Sn2Zn 0.980 2.21 0.3 1.38", "98 Sn2Zn 1.000 1.78 0.3 1.13", "99 Sn2Zn 1.027 1.52 1.2 0.48", "100 Sn2Zn2 0.972 2.23 0.7 0.75", "101 Sn3Zn 1.009 1.52 0.9 0.72", "102 Sn2Zn 1.008 1.64 0.7 0.64", "103 Sn3Zn 0.976 1.87 0.5 0.66", "104 SnZn2 0.978 1.89 2.2 0.83", "105 SnZn3 1.000 1.68 0.8 0.73", "106 SnZn2 0.978 2.10 0.5 0.32", "107 Sn3 0.979 2.37 0.8 1.51", "109 SnZn2 0.989 2.04 0.4 0.43", "111 Sn3 0.994 1.77 0.4 2.10", "112 Sn2Zn 1.049 1.43 0.8 0.92", "113 SnZn3 0.990 1.75 1.1 0.95", "114 Sn2Zn 0.974 2.14 1.4 0.85", "115 Sn2Zn2 0.997 1.68 1.0 0.93", "116 SnZn3 0.999 1.83 0.8 0.67", "117 Sn2Zn 1.052 1.46 1.2 0.56", "118 Sn4 0.993 1.64 0.4 1.45", "119 Sn2Zn 1.022 1.59 2.3 0.41", "120 Sn2Zn2 0.974 2.33 0.5 1.60", "121 Sn3Zn 0.994 2.08 0.7 1.40", "122 Sn2Zn 0.990 1.82 1.3 0.56", "123 Sn2Zn 0.970 2.66 0.6 0.60", "125 Sn3 1.001 1.74 0.9 0.70", "126 SnZn2 0.972 1.81 0.8 0.97", "127 Zn4 1.000 1.64 2.1 0.00", "128 Sn3 0.981 2.35 0.3 1.54", "129 SnZn2 0.998 1.81 0.5 0.66", "130 Sn2Zn 0.998 1.68 0.4 0.52", "131 Sn2Zn 0.987 1.95 0.4 1.13", "132 Sn2Zn 0.993 1.74 1.4 0.70", "133 SnZn3 0.982 1.98 1.9 0.77", "134 SnZn3 1.055 1.45 1.0 0.61", "135 Sn2Zn2 1.017 1.55 1.3 0.85", "136 Sn3 0.976 2.31 0.4 0.75", "137 Sn3 0.987 1.82 0.5 1.92", "138 Sn3 0.979 2.13 0.5 1.29", "139 Sn3 0.986 1.88 0.5 1.21", "140 Sn2Zn 0.977 1.76 0.4 1.11", "141 Sn2Zn 0.971 2.29 0.8 1.19", "142 SnZn2 1.043 1.49 0.4 0.27", "143 Sn2Zn 1.008 1.64 0.5 1.01", "144 SnZn3 0.996 1.80 0.4 1.28", "145 SnZn3 1.034 1.53 1.0 1.42", "146 Sn2Zn 1.028 1.52 0.3 0.21", "147 SnZn3 0.976 2.18 1.8 0.84", "148 Sn2 0.982 2.12 0.2 0.37", "149 Sn2Zn 0.975 2.28 0.2 1.11", "150 Zn4 1.015 1.53 1.1 0.41", "151 Sn2Zn 0.996 1.66 0.3 0.70", "152 Sn3 0.993 1.68 0.5 0.99", "153 Sn2Zn 0.971 2.33 0.9 0.65", "154 Sn2Zn 0.968 2.36 1.3 0.77"], "mean_eV": 0.94, "standard_deviation_eV": 0.41, "mean_by_metals_eV": {"SnZn2": "0.54 at 10 sites", "SnZn3": "0.86 at 15 sites", "Sn2Zn": "0.90 at 32 sites", "Sn2Zn2": "1.12 at 10 sites", "Sn3Zn": "1.14 at 8 sites", "Sn3": "1.28 at 13 sites"}}, "O_on_which_no_minimum_was_kept": {"Sn2Zn": 1}, "cell's_gap_eV": {"HSE06": 2.35, "DD-PBE0": 3.18, "HISS": 3.27, "HSE06, relaxed": 2.45}, "lowest_at_charge_+1": [{"site": "O 127 (Zn4)", "its_metals_in_the_perfect_film_(and_how_many_O_each_has)": "Zn at 1.87 Å (4 O), Zn at 1.94 Å (5 O), Zn at 1.99 Å (5 O), Zn at 2.01 Å (5 O)", "hydrogen_is": "a hydroxyl", "hydrogen": [{"nearest_O_Å": 0.999, "next_O_Å": 1.64, "between_those_O_Å": 2.61, "nearest_O's_metals": "Zn at 1.98 Å (4 O), Zn at 1.99 Å (5 O), Zn at 2.03 Å (5 O)", "Bader_charge_e": 0.63}], "H's_wavenumbers_cm⁻¹": [3031, 1146, 1064], "film's_change": {"furthest_move": "Zn by 2.06 Å", "move_over_0.5_Å": "4 Zn and 4 O", "bonds_broken": "1 Sn–O and 8 Zn–O", "bonds_made": "7 Zn–O"}, "formation_energy_eV": {"r²SCAN": -1.48, "HSE06": -1.37, "DD-PBE0": -1.02, "HISS": -1.08, "HSE06, relaxed": -1.3}}, {"site": "O 93 (SnZn2)", "its_metals_in_the_perfect_film_(and_how_many_O_each_has)": "Zn at 1.90 Å (4 O), Zn at 1.92 Å (5 O), Sn at 2.01 Å (6 O)", "hydrogen_is": "a hydroxyl", "hydrogen": [{"nearest_O_Å": 0.989, "next_O_Å": 1.74, "between_those_O_Å": 2.68, "nearest_O's_metals": "Zn at 2.02 Å (5 O), Zn at 2.03 Å (4 O), Sn at 2.16 Å (6 O)", "Bader_charge_e": 0.63}], "H's_wavenumbers_cm⁻¹": [3255, 1082, 935], "film's_change": {"furthest_move": "Zn by 0.45 Å", "bonds_broken": "1 Zn–O", "bonds_made": "1 Zn–O"}, "formation_energy_eV": {"r²SCAN": -1.43, "HSE06": -1.25, "DD-PBE0": -0.9, "HISS": -0.93, "HSE06, relaxed": -1.19}}], "lowest_H⁻_at_charge_−1,_from_162_starts": [{"hydrogen_is": "H on metal", "hydrogen": [{"nearest_O_Å": 2.396, "its_metals": "Zn at 1.74 Å (4 O), Sn at 1.77 Å (5 O)", "Bader_charge_e": -0.45}], "H's_wavenumbers_cm⁻¹": [1921, 837, 579], "film's_change": {"furthest_move": "O by 0.39 Å"}}, {"hydrogen_is": "H on metal", "hydrogen": [{"nearest_O_Å": 2.487, "its_metals": "Sn at 1.90 Å (5 O), Zn at 1.92 Å (4 O)", "Bader_charge_e": -0.44}], "H's_wavenumbers_cm⁻¹": [1278, 828, 697], "film's_change": {"furthest_move": "Zn by 0.42 Å", "bonds_broken": "1 Zn–O", "bonds_made": "1 Zn–O"}}], "methods_agree_on_its_sign": true, "lowest_hydroxyls_beside_two_trapped_electrons_at_charge_−1,_from_365_starts": [{"hydrogen_is": "a hydroxyl", "hydrogen": [{"nearest_O_Å": 0.986, "next_O_Å": 1.73, "between_those_O_Å": 2.71, "nearest_O's_metals": "Zn at 2.02 Å (4 O), Sn at 2.16 Å (6 O), Zn at 2.33 Å (5 O)", "Bader_charge_e": 0.63}], "trapped_electrons": {"of_the_highest_filled_level": "Sn with 5 O has 14% (and gains 0.62 e), Sn with 5 O has 13% (and gains 0.60 e)", "closest_of_those_metals": "Sn–Sn at 2.90 Å, against 3.46 in the perfect film"}, "H's_wavenumbers_cm⁻¹": [3285, 1039, 925], "film's_change": {"furthest_move": "O by 3.07 Å", "move_over_0.5_Å": "2 O and 3 Zn", "bonds_broken": "2 Sn–O and 1 Zn–O", "bonds_made": "1 Sn–O and 5 Zn–O"}, "atoms_within_3.5_Å_xyz": "H 0.00 0.00 0.00; O -0.96 -0.20 -0.09; O 1.64 0.41 0.38; O 0.16 -1.87 1.97; Zn 1.63 -0.57 2.13; Zn -1.93 -1.20 -1.56; Sn -2.34 1.45 0.15; O -0.81 2.58 -0.60; O 1.05 0.51 -2.55; Zn -1.73 -1.27 1.83; Sn 2.59 -0.45 -1.35; Sn 0.06 2.19 -2.34; O -2.69 0.49 1.89; Sn 2.55 2.27 0.31; O -3.34 0.02 -0.92", "formation_energy_eV": {"r²SCAN": -0.27, "HSE06": -0.37, "DD-PBE0": -0.71, "HISS": -0.53, "HSE06, relaxed": -0.41}, "notes": ["The film doesn't go back once this form is undone, but in r²SCAN stays 2.67 eV over where it began, which could hide a gain of its own."]}, {"hydrogen_is": "a hydroxyl", "hydrogen": [{"nearest_O_Å": 1.036, "next_O_Å": 1.43, "between_those_O_Å": 2.45, "nearest_O's_metals": "Zn at 2.01 Å (4 O), Sn at 2.14 Å (5 O), Zn at 2.23 Å (5 O)", "Bader_charge_e": 0.64}], "trapped_electrons": {"of_the_highest_filled_level": "Sn with 4 O has 21% (and gains 0.74 e), Zn with 4 O has 4% (and gains 0.03 e)", "closest_of_those_metals": "Sn–Zn at 2.83 Å, against 3.12 in the perfect film"}, "H's_wavenumbers_cm⁻¹": [2360, 1219, 1129], "film's_change": {"furthest_move": "O by 2.55 Å", "move_over_0.5_Å": "3 O and 2 Zn", "bonds_broken": "1 Sn–O and 3 Zn–O", "bonds_made": "2 Zn–O"}, "formation_energy_eV": {"r²SCAN": 0.19, "HSE06": 0.08, "DD-PBE0": -0.22, "HISS": -0.1, "HSE06, relaxed": -0.02}, "notes": ["Here, in r²SCAN, HSE06, HISS and relaxed HSE06, the highest filled level lies over the conduction edge or within 0.3 eV of it, so in a larger cell the band may take its electrons.", "The film doesn't go back once this form is undone, but in r²SCAN stays 1.02 eV over where it began, which could hide a gain of its own."]}], "that_level_with_the_lower_of_H⁻_and_a_hydroxyl_beside_two_trapped_electrons_eV": {"r²SCAN": 0.61, "HSE06": 0.5, "DD-PBE0": 0.15, "HISS": 0.28, "HSE06, relaxed": 0.44}, "methods_agree_on_that_one's_sign": true, "notes": ["The defect was undone at 46 minima of charge +1, and the film gained under 0.05 eV at each.", "The search for hydroxyls at −1 passed over 1 of its lowest traps."], "run_times": ["rough r²SCAN relaxations of a search, in our DFT code, 172 runs (155 to 156 atoms): 62 to 2,881 s each on 4 vCPUs (AMD EPYC, Intel Xeon).", "r²SCAN single points at the search's sites, with the search for lower states, in our DFT code, 4 runs (156 atoms): 84 to 99 s each on one H100.", "r²SCAN relaxation and single point, in our DFT code, 11 runs (155 to 156 atoms): 246 to 2,385 s each on 8 vCPUs (AMD EPYC, Intel Xeon).", "single points in HSE06, DD-PBE0, HISS, with the search for lower states, in our DFT code, 16 runs (155 to 156 atoms): 37 to 59 s each on one H100.", "HSE06 relaxation and single point, in our DFT code, 9 runs (155 to 156 atoms): 21 to 34 s each on one H100.", "single points in r²SCAN, HSE06, DD-PBE0, HISS, with the search for lower states, in our DFT code (155 atoms): 123 s on one H100.", "single points in HSE06, with the search for lower states, in our DFT code (155 atoms): 35 s on one H100.", "the whole cell's rough r²SCAN force constants, by finite differences, in our DFT code, 11 runs (156 atoms): 111 to 143 s each on one H100.", "r²SCAN saddle search and single point, in our DFT code, 7 runs (156 atoms): 277 to 2,497 s each on 8 vCPUs (AMD EPYC, Intel Xeon).", "HSE06 saddle search and single point, in our DFT code, 7 runs (156 atoms): 26 to 74 s each on one H100.", "the molecule H₂ in each method, in our DFT code (2 atoms): 148 s on 8 vCPUs (AMD EPYC).", "r²SCAN force constants by finite differences, in our DFT code, 8 runs (156 atoms): 316 to 629 s each on 8 vCPUs (AMD EPYC, Intel Xeon)."]}